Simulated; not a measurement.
{"fragment": "Co(CH3C(O)CC(CH3)O)", "formula": "CoC5H6O2", "face": "CoSi₂(110)", "about": "Part of a network of reactions for the thermal atomic layer deposition of CoSi2 on itself. The slab was cut from the crystal at rev-vdW-DF2's lattice (a = 5.349 Å), and is 7.6 Å thick, with its lowest 60% of atoms held and Co and Si outermost. In rev-vdW-DF2 its surface energy is 16% above that of the lowest face that was tried, (111), at chemical potentials midway between those of the film's equilibria with its two neighbouring solids. In rev-vdW-DF2's tests of this slab with Cl, CO and an adatom, a finer k-mesh than the energies' moved an energy of adsorption by up to 0.03 eV (1.8%), a wider cell (where the site was the same) by 0.02 eV (1.3%), and more held layers by 0.03 eV (1.8%), where the percentages are of those energies' mean size.", "method": "Plane-wave PAW DFT. rev-vdW-DF2 made the structures and vibrations, from starts that learned potentials proposed, and r²SCAN+rVV10, optB88-vdW and RPBE are single points on those structures. optB88-vdW is close kin to rev-vdW-DF2, so their agreement shows little, and RPBE has no dispersion, so it binds large fragments too weakly. A star marks what is adsorbed. Each fragment is alone in its cell on a clean face, where a film that grows is crowded and rough. Energies are electronic, with no zero-point energy unless they say so. The slab is Co30Si60, with its lowest 54 atoms held, in a cell of 1.21 nm² by 25 Å, with a dipole correction. Its k-mesh is 2×2 shifted for structures and 3×3 shifted for energies, which are extrapolated from a Gaussian smearing of 0.2 eV. Each energy had a search for lower electronic states. rev-vdW-DF2's also tested for a magnet, and the other methods have spin only where it found one. Free molecules and solids were relaxed in rev-vdW-DF2 too, in cells and meshes of their own, and each method has one cutoff for them and the slab. Atoms count as bonded within 1.22 times the sum of their covalent radii plus 0.1 Å, and hollows of different stacking aren't told apart. Wavenumbers are with the slab held still, so by the reduced mass the stretch of a bond to one of its atoms is too low, by up to about half where that atom is much the lighter.", "search": "The learned potential PET-MAD relaxed 112 starts, which were made by docking it at random sites. It then tried 96 changes to the lowest. Another learned potential relaxed 144 more starts. DFT relaxed 5 of the proposed structures.", "known_errors": ["Against 9 binding energies of H, O and small molecules on Ru, Rh and Ir, derived from measurements, the mean absolute error was 0.33 eV (29% of the mean size) in rev-vdW-DF2, 0.49 (43%) in r²SCAN+rVV10, 0.33 (29%) in optB88-vdW and 0.29 (25%) in RPBE. In rev-vdW-DF2, all of them were too strong. RPBE's error is mostly that of NH₃ and two alkanes, which it binds too weakly or not at all. In rev-vdW-DF2, 7 differences between them of over 0.2 eV (0.61 on average) were 25% off, and 100% had the right sign. So rev-vdW-DF2 missed our pass mark (0.2 eV and 25%, with differences under 50% off and 85% right in sign). Trends between faces are barely tested. No measured case had a halogen, a precursor or a large ligand, or was on Mo or a compound.", "In all 26 whole reactions that were checked against tabulated enthalpies (of metal halides, carbonyls and RuO₄), all four methods put the way from the gaseous precursor to the film too far uphill, by a mean 1.6 to 1.9 eV a molecule (47% to 57% of the mean size). Their spread doesn't show this error, and how it's shared among the steps is unknown.", "A random 75 early fragments were searched again, about three times as hard and from another seed. In rev-vdW-DF2 that found a state over 0.1 eV lower (3% of a mean formation energy) in 6 of them, by at most 0.8 eV. The larger ones among them had had about 50 to 65 starts on PET-MAD, where later ones have 112."], "first_starts_that_became_something_else_on_PET-MAD": {"Co* + CH3C(O)CC(CH3)O*": 5}, "formation_energy_eV": {"reaction": "Co(solid) + 5 CH4(g) + 2 H2O(g) → Co(CH3C(O)CC(CH3)O)* + 9 H2(g)", "rev-vdW-DF2": 3.33, "r²SCAN+rVV10": 3.99, "optB88-vdW": 3.3, "RPBE": 5.42, "range": "2.12 eV, 53% of their mean size (0.69 eV without RPBE)", "signs": "agree"}, "in_rev-vdW-DF2": {"bonded": "Co to 4 Co and 6 Si; O to 1 Si (×2); C to 1 Co", "bonds_to_the_slab_Å": {"Co1–Si(s)": [2.35, 2.39, 2.39, 2.42, 2.62, 2.7], "Co1–Co(s)": [2.59, 2.63, 2.63, 2.65], "O7–Si(s)": [1.79], "C8–Co(s)": [2.06], "O14–Si(s)": [1.73]}, "own_bonds_Å": {"C2–C6": 1.49, "C6–O7": 1.32, "Co1–C8": 2.02, "C6–C8": 1.41, "Co1–C9": 2.3, "C8–C9": 1.41, "C9–C10": 1.5, "C9–O14": 1.37}, "bader_charge_e": -1.61, "bader_charges_e": {"Co1": -0.02, "C2": 0.03, "C6": 0.63, "O7": -1.31, "C8": -0.32, "C9": 0.48, "C10": 0.04, "O14": -1.32}, "work_function_eV": {"clean": 5.09, "with_it": 4.26}, "d_band_centre_of_the_bonded_atoms_when_clean_eV": -1.32, "largest_move_of_a_slab_atom_Å": 0.51, "poses_and_their_eV_above_it_on_the_structures_mesh": [["Co to 4 Co and 6 Si; O to 1 Si (×2); C to 1 Co", 0.0], ["Co to 4 Co and 6 Si; O to 1 Si (×2)", 0.08], ["Co to 4 Co and 6 Si; O to 1 Si; C to 1 Si; O to 1 Co", 0.18]], "structure_Å": "Co1 0.00 0.00 0.04; C2 -1.97 0.77 3.83; H3 -3.03 1.02 4.00; H4 -1.38 1.58 4.31; H5 -1.74 -0.19 4.30; C6 -1.70 0.76 2.37; O7 -2.02 1.87 1.72; C8 -1.21 -0.33 1.63; C9 -0.14 -1.17 2.01; C10 0.81 -0.92 3.14; H11 0.43 -1.42 4.05; H12 0.92 0.16 3.34; H13 1.80 -1.34 2.93; O14 -0.13 -2.48 1.60; Co(s) -0.71 1.75 -1.80; Co(s) 0.54 -1.83 -1.79; Si(s) 1.24 0.44 -1.96; Si(s) -1.34 -0.48 -1.91; Co(s) 2.49 0.85 -0.06; Co(s) -2.44 -0.87 0.07; Si(s) -2.17 1.47 -0.02; Si(s) -0.80 -2.58 0.01; Si(s) 0.65 2.26 0.03; Si(s) 1.97 -1.35 -0.09"}, "run_times": ["a search for a fragment's poses with the learned potential PET-MAD (104 atoms): 1,343 s on 16 vCPUs (AMD EPYC).", "relaxations with a learned potential, and not DFT (104 atoms): 30 s on one shared H100.", "rev-vdW-DF2 relaxation of a slab, 6 runs (90 to 104 atoms): 25 to 508 s each on 16 vCPUs (AMD EPYC, Intel Xeon).", "rev-vdW-DF2 single point on a slab, with a search for lower electronic states, 4 runs (90 to 104 atoms): 59 to 800 s each on 16 vCPUs (AMD EPYC, Intel Xeon).", "r²SCAN+rVV10 single point on a slab, with a search for lower electronic states, 2 runs (90 to 104 atoms): 132 to 173 s each on 16 vCPUs (AMD EPYC).", "optB88-vdW single point on a slab, with a search for lower electronic states, 2 runs (90 to 104 atoms): 47 to 154 s each on 16 vCPUs (AMD EPYC, Intel Xeon).", "RPBE single point on a slab, with a search for lower electronic states, 2 runs (90 to 104 atoms): 38 to 110 s each on 16 vCPUs (AMD EPYC, Intel Xeon).", "rev-vdW-DF2 force constants of an adsorbate by finite differences in the DFT code, 3 runs (104 atoms): 430 to 1,042 s each on 16 vCPUs (AMD EPYC, Intel Xeon)."]}